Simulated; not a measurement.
{"formula": "MgZn3Se4", "space_group": "P-43m", "property": "band gap", "method": {"name": "HSE06, without phonons or spin–orbit coupling, but for the values that name the coupling", "program": "dft", "known_error": "In our tests on 150 semiconductors to which it gave 1 to 4 eV, HSE06 missed the measured gap by 0.3 eV on average, and was up to about 1 eV too narrow in ionic ones."}, "notes": ["The change that spin–orbit coupling makes to the gap is from HSE06 made self-consistent with it.", "In our tests on 16 gaps under 4 eV, HSE06 with the coupling was 0.2 eV narrower than measured on average, and it can be 1 eV narrower in an ionic crystal."], "values": {"band_gap_eV": 2.64, "gap_type": "direct", "valence_top_at": "Γ", "conduction_bottom_at": "Γ", "least_direct_gap_eV": 2.64, "band_gap_with_spin_orbit_eV": 2.5, "least_direct_gap_with_spin_orbit_eV": 2.5}, "structure": {"cell": {"a": 5.738}, "sites": [["Mg", "1a", 0, 0, 0], ["Zn", "3c", 0, 0.5, 0.5], ["Se", "4e", 0.2562, 0.2562, 0.2562]], "relaxed_in": "r²SCAN", "starting_structure": "an ordered model of a disordered alloy, made by putting other elements into a structure from the Materials Project or the Crystallography Open Database and relaxing it with the learned potential PET-OMat"}, "ground_state": {"method": "r²SCAN", "program": "dft", "energy_above_hull_meV_per_atom": 14, "band_gap_eV": 2.13, "magnetic_order": "none"}, "run_times": {"this_property": ["HSE06 single point (8 atoms, 54 k-points): 7 s on 16 vCPUs (AMD EPYC).", "r²SCAN+SOC single point with band energies (8 atoms, 32 k-points, with a search for the band edges over many further k-points): 9 s on 16 vCPUs (AMD EPYC).", "HSE06+SOC single point (8 atoms, 54 k-points): 78 s on 16 vCPUs (AMD EPYC).", "Together these used 25 vCPU-minutes."]}}